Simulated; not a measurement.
{"formula": "ZrSnBi", "space_group": "P4/nmm", "property": "relaxed structure and formation energy", "method": {"name": "r²SCAN+rVV10", "program": "dft"}, "notes": ["A learned potential took the relaxation's first steps, and DFT finished it. No distortion of lower symmetry was looked for, except any that an order of spins or orbitals brings, so the crystal may be unstable against one.", "The values with spin–orbit coupling rest on a further run, with no atom moved. All the others leave it out.", "The hull is built from a list of measured and predicted phases of these elements, in the same method. Most of those were relaxed by a learned potential and then loosely by DFT, which in a few left the potential's cell as it was.", "In our tests the cohesive energies of 22 transition metals missed by 0.4 eV per atom on average, and a compound carries its elements' errors in proportion.", "Without spin–orbit coupling, which lowers free atoms of Tl, Pb, Bi and Po, the cohesive energy is too high.", "The states at the Fermi level are averaged over about 0.1 eV.", "Our list of phases has no other structure of this formula, so none was compared."], "structure": {"origin_choice": 2, "cell": {"a": 4.082, "c": 8.912}, "sites": [["Zr", "2c", 0.25, 0.25, 0.2599], ["Sn", "2a", 0.75, 0.25, 0], ["Bi", "2c", 0.25, 0.25, 0.6191]], "relaxed_in": "r²SCAN+rVV10", "before_relaxation": {"source": "a calculated one from the Alexandria database", "space_group": "P4/nmm", "origin_choice": 2, "cell": {"a": 4.124, "c": 8.968}, "sites": [["Zr", "2c", 0.25, 0.25, 0.2587], ["Sn", "2a", 0.75, 0.25, 0], ["Bi", "2c", 0.25, 0.25, 0.6186]]}}, "values": {"formation_energy_eV_per_atom": -0.449, "energy_above_hull_meV_per_atom": 0, "cohesive_energy_eV_per_atom": 4.45, "band_gap_eV": 0.0, "states_at_fermi_level_per_eV_per_atom": 0.39, "unenhanced_sommerfeld_coefficient_mJ_per_K2_per_mol_of_atoms": 0.92, "density_g_per_cm3": 9.37, "volume_Å3_per_atom": 24.75, "magnetic_order": "none", "formation_energy_with_spin_orbit_eV_per_atom": -0.446, "band_gap_with_spin_orbit_eV": 0.0, "states_at_fermi_level_with_spin_orbit_per_eV_per_atom": 0.33, "dimensions_of_bonding": 3, "is_polar": false, "nearest_neighbours_Å": {"Sn–Sn": 2.89, "Zr–Bi": 3.08}, "neighbours": {"Zr": "5 Bi (4 at 3.08 and 1 at 3.20 Å) and 4 Sn at 3.09 Å", "Sn": "4 Sn at 2.89 Å and 4 Zr at 3.09 Å", "Bi": "5 Zr (4 at 3.08 and 1 at 3.20 Å) and 4 Bi at 3.58 Å"}, "shortest_distances_of_other_pairs_Å": {"Sn–Bi": 3.96}, "lowest_mixture_of_other_formulas": [{"formula": "ZrBi2", "space_group": "Pnnm", "share_of_atoms": 0.5, "formation_energy_eV_per_atom": -0.387, "structure_is_from": "the Materials Project"}, {"formula": "ZrSn2", "space_group": "Fddd", "share_of_atoms": 0.5, "formation_energy_eV_per_atom": -0.494, "structure_is_from": "the Materials Project"}], "energy_above_that_mixture_meV_per_atom": -9}, "notes_on_the_results": {"notes": ["The formation energy is relative to ω-Zr (lower in r²SCAN+rVV10 than its usual form), grey Sn and rhombohedral Bi.", "No lower state came from starting with parallel spins."], "on_the_method": {"known_error": "On compounds with a large volume per atom in our tests, it missed measured formation enthalpies by 0.06 eV per atom and volumes by 1.7% on average. Its competing phases and elements may have used any of our builds. Put on one zero, their energies agreed within 0.13 meV per atom in nine of ten, but about one magnetic run in fifty ended in another state."}}, "run_times": {"relaxation_and_ground_state": ["The learned potential PET-MAD, first guess at the structure, which DFT may not use (6 atoms): 14 s on 4 vCPUs (AMD EPYC).", "r²SCAN+rVV10 single point, 5 runs (6 atoms): from 6 s (216 k-points, light settings) to 14 s (576 k-points) on 4 vCPUs (AMD EPYC), summing to 54 s.", "r²SCAN+rVV10 relaxation (6 atoms, 294 k-points, 6 steps): 18 s on 4 vCPUs (AMD EPYC).", "r²SCAN+rVV10 single point with band energies (6 atoms, 294 k-points, bands at 148 k-points): 6 s on 16 vCPUs (AMD EPYC).", "r²SCAN+rVV10 single point with density of states (6 atoms, 128 k-points, 1,024-point k-mesh for the density of states): 17 s on 4 vCPUs (AMD EPYC).", "r²SCAN+rVV10+SOC single point with density of states (6 atoms, 128 k-points, 1,024-point k-mesh for the density of states): 16 s on 16 vCPUs (AMD EPYC).", "Together these used 13 vCPU-minutes."]}}